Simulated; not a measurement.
{"formula": "Ag3SiF7", "space_group": "Cm", "property": "elastic stiffness", "method": {"name": "r²SCAN, from the stresses under strains of about 1% with the atoms relaxed, at 0 K", "program": "our DFT code", "known_error": "In our tests of r²SCAN on semiconductors and insulators without moments, the bulk modulus was typically 6% from the measured one (167 crystals), and the shear modulus 4%, mostly too high (57)."}, "notes": ["The constants are the independent ones, in Voigt's notation, with x along a and y in the plane of a and b.", "The first three moduli are a polycrystal's, as Hill's means of Reuss's and Voigt's bounds, and they give the sound speeds and the Debye temperature. The hydrostatic bulk modulus is a single crystal's, in the limit of zero pressure. The minimum conductivity is Cahill's estimate of what vibrations alone would carry in the same solid fully disordered, at high temperature, and isn't the crystal's.", "An elastically stable crystal can still have unstable vibrations.", "The remaining notes are on the crystal's structure and ground state.", "r²SCAN puts Cu's and Ag's filled d levels too high, so such a compound's gap is typically 1 to 2 eV too narrow, and can close."], "caution": "Some of these results are doubtful; see the notes after them.", "values": {"bulk_modulus_GPa": 41.6, "shear_modulus_GPa": 10.2, "young_modulus_GPa": 28.2, "poisson_ratio": 0.39, "elastically_stable": true, "elastic_constants_GPa": {"C11": 43.6, "C12": 30.5, "C13": 47.8, "C22": 64.0, "C23": 50.8, "C33": 77.5, "C44": 19.9, "C55": 12.6, "C66": 12.9, "C15": 0.4, "C25": -8.3, "C35": 3.0, "C46": -9.7}, "density_g_per_cm3": 5.65, "hydrostatic_bulk_modulus_GPa": 33.9, "bulk_modulus_bounds_GPa": [33.9, 49.3], "shear_modulus_bounds_GPa": [7.5, 12.8], "universal_anisotropy_index": 4.0, "bulk_over_shear_modulus": 4.09, "young_moduli_along_x_y_z_GPa": [13.8, 22.0, 14.7], "linear_compressibilities_along_x_y_z_per_TPa": [29.6, 16.7, -16.9], "longitudinal_sound_speed_km_per_s": 3.12, "transverse_sound_speed_km_per_s": 1.34, "mean_sound_speed_km_per_s": 1.51, "debye_temperature_K": 192, "minimum_lattice_thermal_conductivity_W_per_m_K": 0.59}, "structure": {"cell": {"a": 7.152, "b": 7.198, "c": 5.945, "beta": 111.52}, "sites": [["Ag", "2a", 0, 0, 0], ["Ag", "4b", 0.0599, 0.2254, 0.4437], ["Si", "2a", 0.5027, 0, 0.9668], ["F", "2a", -0.0767, 0, 0.5881], ["F", "2a", 0.3993, 0, 0.1877], ["F", "2a", 0.6093, 0, 0.7573], ["F", "4b", 0.168, 0.3337, 0.1284], ["F", "4b", 0.3427, 0.1677, 0.8193]], "relaxed_in": "r²SCAN", "starting_structure": "a calculated one from the Alexandria database"}, "ground_state": {"method": "r²SCAN", "program": "our DFT code", "energy_above_hull_meV_per_atom": 26, "magnetic_order": "none"}, "repeats": [{"of": "small strains", "report": ["VASP relaxed and strained the crystal again, in r²SCAN.", "Elastic constants in GPa (atoms relaxed under strains of about 1%, x along a and y in the plane of a and b): C₁₁ = 45.4, C₁₂ = 32.0, C₁₃ = 47.1, C₂₂ = 64.8, C₂₃ = 50.3, C₃₃ = 78.4, C₄₄ = 19.4, C₅₅ = 12.6, C₆₆ = 13.6, C₁₅ = 0.9, C₂₅ = −7.9, C₃₅ = 2.8, C₄₆ = −9.7.", "A polycrystal, by Hill's mean: bulk modulus 44.2 GPa, shear modulus 10.8 GPa, Young's modulus 30.1 GPa, Poisson's ratio 0.39. The crystal is so anisotropic that the mean is only a rough guide, since Reuss's and Voigt's bounds put the shear modulus between 8.6 and 13.1 GPa."], "run_times": {"this_calculation": ["The learned potential PET-OMat, finite-difference Hessian to precondition DFT's relaxation, 9 runs (11 atoms): 14 to 19 s each on 4 vCPUs (AMD EPYC), summing to 2.3 min."]}}], "notes_on_the_results": {"notes": ["The crystal is so anisotropic that its polycrystal's moduli are only a rough guide.", "The remaining notes are on the crystal's structure and ground state.", "The crystal's relaxation moved far from the starting structure."]}, "run_times": {"this_property": ["Our DFT code, r²SCAN relaxation in a fixed cell for the elastic constants, 9 runs (11 atoms, 144 k-points): from 9 s (1 step) to 23 s (5 steps) on 16 vCPUs (AMD EPYC), summing to 2.5 min."]}}